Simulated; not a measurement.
{"formula": "La2C2Cl", "space_group": "C2/c", "property": "plasma frequency and Fermi velocity", "method": {"name": "r²SCAN", "program": "The DFT code and BoltzTraP2 26.3.1", "known_error": "In our tests on 28 metals, its plasma frequencies missed the measured ones by 13% in the median and were mostly too high, most of all in the magnets Fe and FeSn, at 1.7 and 2.6 times the measured."}, "notes": ["BoltzTraP2 interpolated the bands from 791 irreducible k-points. The sums over the Fermi surface are at 300 K, without spin–orbit coupling. The plasma frequency is Drude's, unscreened. All electrons are taken to have one mean free path λ, which isn't calculated. Correlations that make electrons heavier are left out."], "structure": {"cell": {"a": 14.952, "b": 4.243, "c": 6.78, "beta": 101.35}, "sites": [["La", "8f", 0.1484, 0.2017, 0.1529], ["C", "8f", 0.2225, 0.3623, 0.5273], ["Cl", "4e", 0, 0.7118, 0.25]], "relaxed_in": "r²SCAN", "starting_structure": "a calculated one from the Materials Project"}, "values": {"plasma_frequency_eV": 2.83, "rms_fermi_velocity_1e5_m_per_s": 5.15, "resistivity_times_mean_free_path_1e-16_ohm_m2": 39.6, "lowest_plasma_frequency_eV": 0.48, "highest_plasma_frequency_eV": 4.35, "resistivity_times_mean_free_path_along_best_axis_1e-16_ohm_m2": 19.0, "resistivity_times_mean_free_path_along_worst_axis_1e-16_ohm_m2": 925}, "ground_state": {"method": "r²SCAN", "program": "dft", "energy_above_hull_meV_per_atom": 0, "magnetic_order": "none"}, "notes_on_the_results": {"notes": ["The plasma frequency is 4.35 eV along b, 2.22 along c and 0.48 normal to the bc plane, with a root mean square of 2.83. On their own k-mesh, these sums have 0.24 states per eV and atom at the Fermi level.", "The resistivity times λ is 19.0 × 10⁻¹⁶ Ω m² along b, 45.6 along c and 925 normal to the bc plane, with a harmonic mean of 39.6."]}, "run_times": {"this_property": ["r²SCAN single point with band energies, 5 runs (10 atoms, 225 k-points): from 14 s (bands at 112 k-points) to 26 s (bands at 791 k-points) on 16 vCPUs (AMD EPYC), summing to 96 s.", "BoltzTraP2, band interpolation and Boltzmann transport, 3 runs (10 atoms, 3 bands): from 3 s (112 irreducible k-points) to 4 s (791 irreducible k-points) on 4 vCPUs (Intel Xeon), summing to 10 s.", "Together these used 26 vCPU-minutes."]}}